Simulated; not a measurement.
{"formula": "CuPuH2Cl8", "space_group": "P-1", "property": "effective masses", "method": {"name": "r²SCAN+rVV10 without spin–orbit coupling or phonons, as the bare bands' conductivity masses, averaged over each edge's carriers at 300 K", "program": "The DFT code and BoltzTraP2 26.3.1"}, "notes": ["A carrier's mass is the harmonic mean over directions.", "The distance to the next band is the least at one k-point, among the states within 0.1 eV of the edge.", "A density-of-states mass is that of one band with both spins which would hold as many carriers.", "The moments are held in their order, which a real crystal may have lost at 300 K. Another order, even of nearly the same energy, can halve or double a heavy mass.", "Values are capped at 50 mₑ. A heavier mass is only rough, and the interpolation's noise can make it far too light.", "In reality an actinide's 5f bands are much changed by spin–orbit coupling and by correlation, which are left out, so the figures for any edge that is made of them are only a rough guide.", "Coordinates of k are in the reciprocal axes of the conventional cell.", "The remaining notes are on the crystal's structure and ground state.", "r²SCAN binds monovalent Cu in halides too weakly against divalent Cu and the metal, by 0.3 to 0.5 eV for each Cu atom in our tests against measurement. So it makes the real CuCl, CuBr and CuI unstable, and halides with less Cu too stable.", "A partly filled 5f shell has several states in r²SCAN, and a calculation can end in one that is up to 0.1 eV per atom above the lowest, with another gap and another ranking of the magnetic orders.", "r²SCAN puts the filled 5f levels of plutonium too high and the empty ones too low, so the real gap may be much wider than r²SCAN's, as it was by 1.5 to 2 eV in our tests of three dioxides.", "With spin–orbit coupling a gap in r²SCAN+rVV10 is usually too narrow, so it needn't be nearer the real one than the gap without.", "r²SCAN+rVV10 can choose the wrong magnetic order, or give one to a crystal that really has none."], "caution": "Some of these results are doubtful; see the notes after them.", "structure": {"cell": {"a": 6.005, "b": 7.333, "c": 7.308, "alpha": 119.93, "beta": 87.53, "gamma": 89.57}, "sites": [["Cu", "1a", 0, 0, 0], ["Pu", "1c", 0, 0.5, 0], ["H", "2i", 0.2765, 0.9924, 0.3504], ["Cl", "2i", 0.2212, 0.697, 0.8334], ["Cl", "2i", 0.2236, 0.1361, 0.836], ["Cl", "2i", 0.2675, 0.6635, 0.2979], ["Cl", "2i", 0.2655, 0.1732, 0.3568]], "relaxed_in": "r²SCAN+rVV10", "starting_structure": "a calculated one from the Alexandria database"}, "values": {"electron_mass_mₑ": 7.8, "electron_masses_by_direction_mₑ": {"at 17° from b": 3.6, "at 18° from the normal to the bc plane": 10, "normal to the ab plane": "over 50"}, "electron_density_of_states_mass_mₑ": 5.5, "effective_density_of_conduction_states_at_300_K_per_cm3": 3.3e+20, "conduction_bottom_at": "zone-boundary point k = (0, 0.5, 0)", "distance_to_the_next_conduction_band_of_its_spin_eV": 0.01, "distance_to_the_conduction_bottom_of_the_other_spin_eV": 1.19, "hole_mass_mₑ": 4.6, "hole_masses_by_direction_mₑ": {"at 13° from [111]": 2.0, "at 20° from [1−1−1]": 9.4, "at 6° from [11−1]": 24}, "hole_density_of_states_mass_mₑ": 4.5, "effective_density_of_valence_states_at_300_K_per_cm3": 2.4e+20, "valence_top_at": "zone-boundary point k = (0, 0.5, −0.5)", "distance_to_the_next_valence_band_of_its_spin_eV": 0.03, "distance_to_the_valence_top_of_the_other_spin_eV": 0.25}, "ground_state": {"method": "r²SCAN+rVV10", "program": "dft", "energy_above_hull_meV_per_atom": 35, "magnetic_order": "ferrimagnetic"}, "notes_on_the_results": {"notes": ["Electrons, whose edge lies at the zone-boundary point k = (0, 0.5, 0): 3.64 mₑ at 17° from b, 10.4 at 18° from the normal to the bc plane and 84 normal to the ab plane, with a harmonic mean of 7.83. Their density-of-states mass, that of one band with both spins which would hold as many carriers as all their valleys do, is 5.53 mₑ. At the edge's own wavevector, the next band of its spin lies 0.10 eV higher. Among the states within 0.1 eV of the edge, that vertical distance falls to about 0.01 eV. The other spin's edge lies about 1.19 eV higher.", "HSE06 puts the valence top in the other spin, so the holes' masses may differ from these.", "The gap of these bands, 1.00 eV, is well under HSE06's, 2.73, so their edges may be other states than the real ones, or have other shapes.", "The remaining notes are on the crystal's structure and ground state.", "The crystal's relaxation moved far from the starting structure.", "The ground state's moments on plutonium are the spins alone, without the orbital moments that spin–orbit coupling brings. The real moments on plutonium, and their order, may be quite different, or they may vanish."], "on_the_method": {"known_error": "We have no test on magnets or on bands as narrow as its electrons' and holes', whose masses depend strongly on the functional, and whose real carriers often hop as small polarons."}}, "run_times": {"this_property": ["r²SCAN+rVV10 single point with band energies, 6 runs (12 atoms, 160 k-points, spin-polarised): from 45 s (bands at 110 k-points) to 2.8 min (bands at 297 k-points) on 16 vCPUs, summing to 7.4 min.", "BoltzTraP2, band interpolation and Boltzmann transport (12 atoms, 10 bands, 646 irreducible k-points): 15 s on 4 vCPUs (AMD EPYC).", "Together these used 2.0 vCPU-hours."]}}